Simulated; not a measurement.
{"material": "amorphous SiO₂/largely crystalline HfO₂ with an oxide layer of 75% Sc and 25% La", "family": "dipole layers between amorphous silica and largely crystalline hafnia", "design": {"dopant": "La", "codopant": "Sc", "share": 75}, "added_cations_1e14_per_cm2": {"La": 1.81, "Sc": 5.44}, "method": "Learned potentials made this structure. NEP89 quenched the two films, and PET-MAD relaxed them, and then, with every mass set to 25 u, melted the middle of the stack at 5000 K, held it at 3200 K for 4.5 ps, cooled it to 1400 K in 9 ps and then to 100 K, and relaxed it. r²SCAN at 500 eV (PAW, Γ point, dipole correction) then relaxed it for up to 12 steps, towards 0.12 eV/Å. Atoms tagged 0 stayed where the potentials put them, and those tagged 2 moved as one body. The undoped stacks' and crystalline oxides' values were calculated beforehand in the DFT code, with the same PAW files. A threshold shift is the vacuum step of a blank, which is the same stack with a layer of HfO₂, less this stack's.", "check_against_measurements": "This method missed its check: for six elements, differences between mean shifts were 0.32 V off, where 0.25 was allowed and predicting no change gives 0.44. That supports a large change's direction, and not its size. The other quantities are unchecked. Measured with Sc alone, in other stacks: −0.05 V for a whole film of its oxide, with fixed charge taken out (Adachi et al., ECS Transactions 11(4), 157, 2007).", "limits": "There is no silicon channel, gate metal or fixed charge, and the layer was put at the interface by hand. The potentials have no explicit long-range electrostatics. PET-MAD's energies favour large dipoles more than r²SCAN's do, so it probably exaggerates differences between layers. The slab's free faces can set its gap. The melt's height is fixed by an assumed volume for each oxide, which the added thickness mostly repeats.", "note": "This is one small glass. Its step scatters from glass to glass by 0.6 to 1.2 V, depending on the layer, so only the mean of many is a prediction. A state's shares are as the DFT code divides it among the atoms, and another division would give other shares.", "zero_of_the_shifts": "The blank only adds HfO₂ to HfO₂, which should shift nothing, yet its vacuum step lies 0.26 ± 0.05 V from that of the stack with no layer, for an unknown cause. So the zero of these shifts is unsure by about that much, and those from the blank were mostly more negative than the measured ones.", "threshold_shift_of_all_cells_V": {"mean": -0.344, "standard_error": 0.061, "cells": 128, "mean_from_the_stack_with_no_layer": -0.079}, "r2SCAN": {"vacuum_step_hafnia_less_silica_eV": -0.901, "slab_gap_eV": 4.258, "highest_filled_state_shares": {"Si": 0.0, "O": 0.95, "Hf": 0.05, "Sc": 0.0, "La": 0.0}, "lowest_empty_state_shares": {"Si": 0.03, "O": 0.43, "Hf": 0.12, "Sc": 0.07, "La": 0.35}, "threshold_shift_V": -0.94, "largest_force_left_eV_per_angstrom": 0.073, "dopants": {"La": {"effective_coordination_number": 5.3, "oxygen_bond_angstrom": 2.434, "share_of_its_oxygens_on_Si": 0.45, "share_of_its_oxygens_on_Hf": 0.55}, "Sc": {"effective_coordination_number": 4.6, "oxygen_bond_angstrom": 2.061, "share_of_its_oxygens_on_Si": 0.52, "share_of_its_oxygens_on_Hf": 0.52}}, "Si_O_Si_bridges": 40, "oxygens_on_one_Si": 16, "O_O_bonds": 0}, "structure_from_the_learned_potentials": {"cell_angstrom": [10.5, 10.5, 29.0], "elements": "Si O O O O Si Si O O O Si O Si O O Si Si O Si Si O O O O O O O Si O O Si O O O O O O O Si O Si Si O O Si O Si O O O O Si O O O O Si O O O Si O O Si O O Si O O Si Si Si O O O O Hf O O Hf Hf O O O O O Hf O O O O O Hf O O O Hf O O O O O O Hf O O Hf Hf Hf O O O O O Hf O O Hf Hf Hf O O Hf O O Hf O O O O Hf Hf O O Hf O Hf O Hf Hf O Hf Hf O O O O Sc La La Sc O O Sc O Sc Sc O O Sc O O O O", "tags": "11111010010010001101010101001101001111001001101010010010000111100101101111211121121112111212112221221111212212122111111222222121212211222212222211111111111111111111", "positions_angstrom": [[1.818, 1.467, 16.43], [0.536, 6.096, 13.311], [3.538, 6.155, 12.47], [6.32, 7.308, 15.178], [2.384, 2.936, 12.356], [1.683, 9.349, 6.029], [9.176, 6.806, 9.728], [3.358, 4.165, 8.625], [4.925, 0.256, 5.787], [0.757, 8.652, 12.291], [9.61, 0.079, 6.214], [5.833, 0.377, 8.254], [3.086, 1.693, 11.627], [0.012, 7.313, 8.906], [5.95, 8.423, 5.458], [5.747, 9.278, 8.524], [7.928, 2.189, 10.118], [7.41, 9.426, 12.308], [7.364, 8.308, 6.302], [5.869, 2.174, 12.181], [2.105, 6.207, 7.873], [9.494, 0.558, 13.357], [8.967, 1.576, 6.036], [0.488, 0.457, 16.566], [4.511, 8.769, 7.578], [5.821, 9.141, 10.105], [7.072, 8.589, 7.885], [4.584, 9.181, 5.984], [8.526, 0.873, 10.883], [2.053, 0.455, 12.031], [1.116, 0.447, 8.334], [5.568, 3.531, 12.943], [8.209, 4.13, 6.726], [3.106, 8.949, 5.306], [10.486, 3.765, 12.519], [8.808, 8.207, 17.7], [6.374, 2.286, 10.623], [0.422, 5.554, 16.165], [8.014, 2.541, 6.958], [8.266, 6.064, 8.626], [1.542, 6.803, 16.164], [0.682, 6.831, 7.501], [0.907, 7.991, 6.423], [6.991, 1.327, 13.042], [4.005, 7.174, 11.309], [1.533, 2.036, 8.319], [8.202, 0.377, 12.427], [8.243, 2.182, 8.53], [1.671, 5.149, 10.369], [2.145, 10.183, 7.341], [6.48, 2.259, 6.55], [1.764, 9.503, 11.285], [10.131, 0.107, 7.771], [10.202, 5.732, 6.845], [3.094, 6.277, 16.112], [7.892, 6.78, 6.132], [8.597, 5.654, 7.076], [3.987, 2.076, 7.359], [8.492, 9.428, 5.894], [9.672, 5.826, 10.888], [0.347, 7.686, 13.617], [3.869, 6.477, 9.837], [8.62, 3.514, 10.697], [5.31, 1.259, 6.991], [0.48, 10.253, 5.335], [3.368, 1.913, 10.036], [3.064, 2.584, 8.558], [1.263, 10.096, 9.804], [8.148, 7.833, 10.463], [2.675, 5.5, 9.192], [6.825, 8.433, 11.169], [9.268, 4.528, 11.752], [0.235, 2.889, 19.745], [7.754, 4.9, 15.639], [1.939, 9.472, 21.88], [3.314, 0.992, 16.916], [7.249, 9.605, 18.4], [7.308, 8.179, 19.846], [8.938, 9.472, 21.878], [3.853, 9.741, 18.146], [1.804, 6.952, 19.528], [3.69, 9.146, 23.693], [5.638, 8.352, 18.049], [9.194, 2.84, 17.643], [8.927, 0.313, 18.11], [1.935, 1.499, 21.678], [0.137, 4.302, 18.235], [9.869, 2.812, 14.953], [3.842, 0.418, 19.997], [5.438, 4.22, 21.878], [7.195, 0.403, 20.038], [8.939, 4.224, 21.882], [5.543, 6.948, 19.596], [3.588, 2.892, 19.629], [3.688, 1.453, 23.633], [0.187, 6.705, 23.643], [3.69, 0.084, 22.162], [0.1, 8.109, 19.731], [7.189, 6.704, 23.638], [1.94, 4.223, 21.877], [4.155, 9.205, 16.21], [1.956, 5.27, 18.342], [0.091, 0.354, 20.007], [5.469, 1.85, 19.514], [0.191, 3.894, 23.692], [1.932, 10.238, 18.592], [5.438, 7.999, 23.268], [0.188, 0.086, 22.163], [7.327, 3.87, 17.374], [7.187, 3.894, 23.694], [0.105, 5.578, 19.985], [0.188, 9.147, 23.692], [8.936, 1.5, 21.682], [3.863, 5.58, 20.039], [3.813, 4.464, 18.359], [5.327, 5.788, 17.871], [3.518, 8.029, 19.32], [8.971, 1.77, 19.579], [8.841, 6.803, 19.528], [8.938, 8.0, 23.269], [8.94, 6.751, 21.684], [3.69, 6.703, 23.64], [5.438, 2.748, 23.268], [5.436, 1.499, 21.682], [0.188, 1.453, 23.635], [1.932, 1.578, 19.567], [7.187, 9.145, 23.693], [7.447, 9.971, 16.088], [5.436, 6.747, 21.685], [7.172, 2.227, 16.162], [8.938, 2.748, 23.268], [1.938, 8.001, 23.272], [7.261, 2.886, 19.391], [7.116, 5.688, 20.07], [0.189, 5.338, 22.169], [5.439, 9.47, 21.876], [3.689, 5.337, 22.167], [7.189, 1.452, 23.639], [0.102, 9.52, 18.247], [7.189, 5.336, 22.167], [1.937, 6.751, 21.688], [1.939, 2.748, 23.264], [7.19, 0.086, 22.165], [3.688, 3.894, 23.692], [1.595, 2.666, 17.598], [5.324, 3.189, 17.781], [5.612, 0.428, 18.029], [0.548, 1.98, 13.489], [5.421, 0.804, 15.618], [6.195, 5.533, 13.667], [8.079, 8.132, 15.663], [1.941, 1.895, 14.892], [1.296, 7.746, 17.528], [4.789, 7.347, 16.411], [8.301, 5.007, 12.955], [8.995, 1.369, 16.119], [9.581, 4.764, 14.683], [8.834, 5.292, 18.146], [4.52, 1.253, 12.263], [1.868, 4.927, 12.264], [1.304, 7.891, 14.938], [5.678, 7.365, 11.759], [3.136, 8.588, 11.22], [9.321, 7.878, 14.161]]}, "structure_after_r2SCAN": {"cell_angstrom": [10.5, 10.5, 29.0], "elements": "Si O O O O Si Si O O O Si O Si O O Si Si O Si Si O O O O O O O Si O O Si O O O O O O O Si O Si Si O O Si O Si O O O O Si O O O O Si O O O Si O O Si O O Si O O Si Si Si O O O O Hf O O Hf Hf O O O O O Hf O O O O O Hf O O O Hf O O O O O O Hf O O Hf Hf Hf O O O O O Hf O O Hf Hf Hf O O Hf O O Hf O O O O Hf Hf O O Hf O Hf O Hf Hf O Hf Hf O O O O Sc La La Sc O O Sc O Sc Sc O O Sc O O O O", "tags": "11111010010010001101010101001101001111001001101010010010000111100101101111211121121112111212112221221111212212122111111222222121212211222212222211111111111111111111", "positions_angstrom": [[1.748, 2.042, 16.137], [0.52, 6.159, 13.202], [3.572, 6.178, 12.44], [6.286, 7.774, 14.845], [2.369, 2.963, 12.135], [1.683, 9.349, 6.029], [9.152, 6.876, 9.694], [3.358, 4.165, 8.625], [4.925, 0.256, 5.787], [0.717, 8.681, 12.103], [9.61, 0.079, 6.214], [5.833, 0.377, 8.254], [3.094, 1.681, 11.551], [0.012, 7.313, 8.906], [5.95, 8.423, 5.458], [5.747, 9.278, 8.524], [7.883, 2.282, 10.09], [7.415, 9.517, 12.294], [7.364, 8.308, 6.302], [5.834, 2.293, 12.133], [2.105, 6.207, 7.873], [9.429, 0.701, 13.381], [8.967, 1.576, 6.036], [0.469, 0.967, 16.145], [4.511, 8.769, 7.578], [5.818, 9.21, 10.108], [7.072, 8.589, 7.885], [4.584, 9.181, 5.984], [8.508, 1.002, 10.887], [2.119, 0.427, 11.987], [1.116, 0.447, 8.334], [5.516, 3.591, 12.99], [8.209, 4.13, 6.726], [3.106, 8.949, 5.306], [10.504, 3.813, 12.219], [8.767, 8.784, 17.343], [6.321, 2.39, 10.581], [0.461, 5.926, 15.994], [8.014, 2.541, 6.958], [8.266, 6.064, 8.626], [1.595, 7.14, 15.994], [0.682, 6.831, 7.501], [0.907, 7.991, 6.423], [6.963, 1.454, 12.988], [4.027, 7.181, 11.265], [1.533, 2.036, 8.319], [8.174, 0.49, 12.412], [8.243, 2.182, 8.53], [1.656, 5.227, 10.36], [2.145, 10.183, 7.341], [6.48, 2.259, 6.55], [1.804, 9.513, 11.207], [10.131, 0.107, 7.771], [10.202, 5.732, 6.845], [3.16, 6.571, 16.101], [7.892, 6.78, 6.132], [8.597, 5.654, 7.076], [3.987, 2.076, 7.359], [8.492, 9.428, 5.894], [9.672, 5.945, 10.861], [0.395, 7.77, 13.449], [3.908, 6.454, 9.81], [8.51, 3.671, 10.566], [5.31, 1.259, 6.991], [0.48, 10.253, 5.335], [3.434, 1.837, 9.971], [3.064, 2.584, 8.558], [1.272, 10.111, 9.768], [8.144, 7.932, 10.419], [2.675, 5.5, 9.192], [6.833, 8.51, 11.154], [9.241, 4.614, 11.627], [0.165, 3.508, 19.486], [7.729, 5.446, 15.405], [1.895, 10.157, 21.521], [3.258, 1.59, 16.596], [7.194, 10.231, 18.042], [7.268, 8.827, 19.488], [8.893, 10.157, 21.52], [3.798, 10.352, 17.794], [1.766, 7.563, 19.206], [3.645, 9.831, 23.334], [5.597, 8.976, 17.675], [9.123, 3.429, 17.341], [8.892, 0.898, 17.75], [1.891, 2.185, 21.32], [0.067, 4.884, 17.981], [9.771, 3.205, 14.663], [3.786, 1.072, 19.638], [5.394, 4.906, 21.52], [7.162, 1.037, 19.672], [8.895, 4.909, 21.523], [5.526, 7.587, 19.244], [3.508, 3.547, 19.187], [3.644, 2.138, 23.274], [0.143, 7.39, 23.284], [3.646, 0.77, 21.803], [0.074, 8.743, 19.372], [7.144, 7.389, 23.279], [1.895, 4.909, 21.518], [4.073, 9.766, 15.862], [1.884, 5.803, 18.163], [0.03, 0.982, 19.636], [5.361, 2.504, 19.15], [0.147, 4.579, 23.333], [1.879, 10.84, 18.25], [5.394, 8.685, 22.91], [0.143, 0.772, 21.804], [7.272, 4.456, 17.148], [7.143, 4.579, 23.335], [0.029, 6.24, 19.667], [0.143, 9.833, 23.333], [8.892, 2.185, 21.323], [3.875, 6.23, 19.657], [3.805, 5.192, 17.92], [5.425, 6.414, 17.518], [3.481, 8.651, 18.958], [8.916, 2.375, 19.232], [8.805, 7.444, 19.171], [8.893, 8.685, 22.91], [8.895, 7.436, 21.326], [3.646, 7.389, 23.282], [5.394, 3.434, 22.909], [5.392, 2.184, 21.323], [0.144, 2.139, 23.276], [1.888, 2.224, 19.214], [7.142, 9.83, 23.334], [7.394, 10.511, 15.75], [5.392, 7.432, 21.326], [7.092, 2.8, 15.877], [8.894, 3.434, 22.909], [1.893, 8.686, 22.914], [7.182, 3.508, 19.079], [7.083, 6.334, 19.723], [0.144, 6.024, 21.811], [5.395, 10.156, 21.518], [3.645, 6.023, 21.808], [7.145, 2.138, 23.28], [0.065, 10.132, 17.904], [7.145, 6.021, 21.808], [1.893, 7.436, 21.329], [1.894, 3.434, 22.906], [7.145, 0.772, 21.806], [3.644, 4.58, 23.334], [1.434, 3.178, 17.307], [5.262, 3.824, 17.411], [5.554, 1.045, 17.689], [0.464, 2.201, 13.362], [5.333, 1.417, 15.27], [6.192, 5.69, 13.611], [8.021, 8.628, 15.351], [1.915, 2.582, 14.638], [1.291, 8.241, 17.195], [4.78, 7.943, 16.075], [8.28, 5.095, 12.831], [8.841, 1.833, 15.8], [9.551, 5.179, 14.544], [8.783, 5.893, 17.839], [4.52, 1.329, 12.268], [1.886, 4.932, 12.234], [1.501, 8.04, 14.62], [5.699, 7.41, 11.707], [3.163, 8.585, 11.156], [9.411, 7.984, 14.074]]}, "run_times": ["melt and quench of 2 cells with the learned potential PET-MAD, 64 runs (164 atoms): 1,986 to 5,424 s each on 4 vCPUs (AMD EPYC, Intel Xeon).", "r²SCAN relaxation, 128 runs (164 atoms): 110 to 802 s each on 16 vCPUs (AMD EPYC, Intel Xeon).", "HSE06 single point, 4 runs (164 atoms): 373 to 626 s each on 16 vCPUs (AMD EPYC, Intel Xeon)."]}